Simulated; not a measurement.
{"formula": "Sr4TiN4", "space_group": "P-1", "property": "relaxed structure and formation energy", "method": {"name": "r²SCAN", "program": "dft", "known_error": "On compounds other than oxides and halides in our tests, it missed measured formation enthalpies by 0.06 eV per atom and volumes by 1.6% on average. Its competing phases and elements may have used one too. Put on one zero, their energies agreed within 0.13 meV per atom in nine of ten, but about one magnetic run in fifty ended in another state."}, "notes": ["A learned potential took the relaxation's first steps, and DFT finished it. No distortion of lower symmetry was looked for, except any that an order of spins or orbitals brings, so the crystal may be unstable against one.", "The hull is built from a list of measured and predicted phases of these elements, in the same method. Most of those were relaxed by a learned potential and then loosely by DFT, which in a few left the potential's cell as it was.", "In our tests the cohesive energies of 22 transition metals missed by 0.4 eV per atom on average, and a compound carries its elements' errors in proportion.", "A label such as Sr1 counts that element's sites, in the structure's order.", "The formation energy is relative to fcc Sr (ferromagnetic in r²SCAN, unlike the real metal; the moments lower it by about 8 meV per atom), ω-Ti (lower in r²SCAN than its usual form) and N₂ molecules.", "Our list of phases has no other structure of this formula, so none was compared.", "The relaxed crystal is itself among the listed phases, one from the Materials Project.", "The gap in r²SCAN is typically 20 to 30% too narrow, by our tests."], "structure": {"cell": {"a": 6.306, "b": 6.431, "c": 9.255, "alpha": 72.45, "beta": 80.3, "gamma": 67.82}, "sites": [["Sr", "2i", 0.2185, 0.4331, 0.3379], ["Sr", "2i", 0.2258, 0.9601, 0.1173], ["Sr", "2i", 0.2686, 0.7787, 0.5297], ["Sr", "2i", 0.2758, 0.5091, 0.9321], ["Ti", "2i", 0.2747, 0.1539, 0.7448], ["N", "2i", 0.0372, 0.2905, 0.8876], ["N", "2i", 0.0956, 0.1785, 0.583], ["N", "2i", 0.4645, 0.3494, 0.6913], ["N", "2i", 0.4684, 0.8365, 0.8507]], "relaxed_in": "r²SCAN", "before_relaxation": {"source": "a calculated one from the Materials Project", "space_group": "P-1", "cell": {"a": 6.315, "b": 6.434, "c": 9.297, "alpha": 72.35, "beta": 80.19, "gamma": 67.82}, "sites": [["Sr", "2i", 0.219, 0.4322, 0.3371], ["Sr", "2i", 0.2261, 0.9603, 0.1166], ["Sr", "2i", 0.2682, 0.7785, 0.5287], ["Sr", "2i", 0.2754, 0.5101, 0.9316], ["Ti", "2i", 0.2754, 0.1541, 0.7449], ["N", "2i", 0.037, 0.291, 0.8872], ["N", "2i", 0.0969, 0.1779, 0.5834], ["N", "2i", 0.4652, 0.3506, 0.6917], ["N", "2i", 0.4694, 0.8371, 0.8517]]}}, "values": {"formation_energy_eV_per_atom": -1.145, "energy_above_hull_meV_per_atom": 0, "cohesive_energy_eV_per_atom": 4.59, "band_gap_eV": 1.42, "gap_is_direct": false, "least_direct_gap_eV": 1.6, "density_g_per_cm3": 4.56, "volume_Å3_per_atom": 18.38, "magnetic_order": "none", "dimensions_of_bonding": 3, "is_polar": false, "nearest_neighbours_Å": {"Ti–N": 1.95, "Sr–N": 2.55}, "neighbours": {"Sr1": "5 N at 2.56 to 2.83 Å [distorted SrN₅ trigonal bipyramid]", "Sr2": "6 N (5 at 2.58 to 2.84 and 1 at 3.25 Å)", "Sr3": "4 N (2 at 2.55, 1 at 2.57 and 1 at 2.63 Å) [SrN₄, with angles of 86 to 136°]", "Sr4": "5 N at 2.56 to 2.70 Å [SrN₅ square pyramid]", "Ti": "4 N (2 at 1.95, 1 at 1.96 and 1 at 1.98 Å) [TiN₄ tetrahedron, angles 102 to 117°]", "N1, N3 and N4": "1 Ti at 1.95 to 1.98 Å and 5 Sr at 2.55 to 2.84 Å", "N2": "1 Ti at 1.96 Å and 5 Sr (4 at 2.55 to 2.75 and 1 at 3.25 Å)"}, "shortest_distances_of_other_pairs_Å": {"Sr–Sr": 3.23, "Sr–Ti": 3.26}, "lowest_mixture_of_other_formulas": [{"formula": "Sr7TiN6", "space_group": "Pbcn", "share_of_atoms": 0.518, "formation_energy_eV_per_atom": -0.98, "structure_is_from": "the Materials Project"}, {"formula": "Sr5Ti2N6", "space_group": "P-1", "share_of_atoms": 0.481, "formation_energy_eV_per_atom": -1.303, "structure_is_by_analogy": true}], "energy_above_that_mixture_meV_per_atom": -9}, "notes_on_the_results": {"notes": ["No moments survive from a start with parallel spins.", "The band gap is indirect, from the zone-boundary point k = (0.5, 0.5, 0) to Γ. The least direct gap lies at a point near k = (0.03, 0.03, −0.07). Here k is in the reciprocal axes of the conventional cell."]}, "run_times": {"relaxation_and_ground_state": ["The learned potential PET-MAD, first guess at the structure, which DFT may not use (18 atoms): 13 s on 4 vCPUs (AMD EPYC).", "r²SCAN single point, 2 runs (18 atoms): 10 s (32 k-points, spin-polarised) and 14 s (140 k-points) on 16 vCPUs (AMD EPYC).", "r²SCAN relaxation (18 atoms, 32 k-points, 6 steps): 13 s on 16 vCPUs (AMD EPYC).", "r²SCAN single point with band energies, 2 runs (18 atoms, 32 k-points): 8 s (bands at 29 k-points) and 16 s (bands at 130 k-points) on 16 vCPUs (AMD EPYC).", "r²SCAN single point with band energies (18 atoms, 32 k-points, bands at 15 k-points): 18 s on 4 vCPUs (AMD EPYC).", "Together these used 18 vCPU-minutes."]}}